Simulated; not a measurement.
{"subject": "Segregation of O as an interstitial to the (111) twin boundary of NiSi (MnP type)", "series": ["Guests as interstitials at the (111) twin boundary of NiSi (MnP type), in which the guest changes", "O as an interstitial at the grain boundaries of NiSi (MnP type), in which the boundary changes"], "method": "Plane-wave PAW r²SCAN, at a cutoff of 540 eV, with no spin–orbit coupling, zero-point energy or entropy. The periodic cell has 240 sites and one guest for every 1.14 nm² of the boundary, 10.1 Å from its images. Its size is fixed, and its second boundary, whose atoms are held, is 12.7 Å away. The learned potential PET-MAD proposed forms at the boundary from 66 starts. r²SCAN relaxed 6 of those forms, mostly the likeliest to be lowest. The perfect crystal, in a cell of 96 sites, was searched likewise. Throughout, the perfect crystal included, the guest is an added atom. It may prefer another sort of site, which isn't compared here. A guest beside a vacancy wasn't tried, and a large one may lie lower there. Relaxations ran to 0.015 eV/Å, looser than the program's default, on 4 k-points with a Gaussian smearing of 0.25 eV. Each energy is a single point on 21 k-points, at a smearing of 0.15 eV, with a search for lower electronic states, extrapolated to no smearing. In those the program solves a few k-points and interpolates to the rest, which isn't its default, and the search's trials take a coarser mesh. The other cells' meshes are about as dense. The other methods are such single points on r²SCAN's lowest structures, scaled to their own volume of NiSi: PBEsol (510 eV, lengths × 0.9978) and RPBE (510 eV, lengths × 1.0162). Neighbours are an element's atoms up to 1.25 times as far as its nearest. A segregation energy is a form's energy less that of the guest's lowest form in the perfect crystal, so a negative one means that the boundary binds it. Whether the guest would dissolve or precipitate isn't tested.", "known_errors": "In our tests on 6 cases in conducting compounds, twice the area moved the lowest segregation energy by 0.03 eV on average (3% of the mean size, and at most 0.05 eV), and the change in the work of separation by 0.02 eV on average (2% of the mean size, and at most 0.03 eV). Harder searches on other potentials found a form over 0.05 eV lower, in the bulk or at the boundary, in 1 of 20 random cases, and on the faces in 1 of 20. The wider cells were of NiAl, RuAl and TiN, the searches were in those, ZrN and TaN, and neither had a silicide or an antisite. An added guest in a conducting compound has many forms. ", "lab_check": "Too few measurements could be compared to pass or fail our segregation energies in conducting compounds. Against the only one, a loosely measured free energy in NiAl, r²SCAN bound the guest too strongly, by 438% of the measured size.", "clean_boundary": {"method": "r²SCAN", "crystal": "MnP type", "disorientation_deg": 83.43, "energy_J_m2": 0.748, "excess_volume_A": 0.21, "work_of_separation_J_m2": 3.09, "roomiest_hole_radius_A": 2.15, "roomiest_hole_radius_in_the_bulk_A": 1.93, "repeat_in_coincidence_cells": 1, "found_by": "A search of 1,863 trials on interatomic potentials, ranked by the learned PET-MAD, varied the grains' slide, the boundary's number of atoms and its repeat, at the crystal's composition. r²SCAN relaxed the lowest candidates, and this is the lowest of those that ended soundly, or the simplest that ties with it."}, "in_the_perfect_crystal": [{"form": "near a site of Ni, whose atom it has pushed into a hole", "r²SCAN": {"site_without_the_guest": {"neighbours": "6 Si at a mean 2.34 Å and 4 Ni at a mean 2.67 Å", "Voronoi_volume_A3": 11.5}, "guest_off_that_site_A": 1.17, "guest_to_neighbours_A": {"Si": [1.73, 1.8, 1.8]}, "guest_Voronoi_volume_A3": 10.6, "largest_move_of_the_host_but_for_the_pushed_atom_A": 0.34, "guest_Bader_charge_e": -1.77}}, {"form": "interstitial", "r²SCAN": {"nearest_site_of_the_clean_cell_A": 1.24, "guest_to_neighbours_A": {"Si": [1.64], "Ni": [1.94, 2.02, 2.02]}, "guest_Voronoi_volume_A3": 9.5, "largest_move_of_the_host_A": 0.41, "guest_Bader_charge_e": -1.48, "above_the_lowest_eV": 0.08}}], "at_the_boundary": [{"form": "interstitial, on the plane", "such_places_per_nm2": 2.63, "r²SCAN": {"nearest_site_of_the_clean_cell_A": 1.28, "guest_to_neighbours_A": {"Si": [1.65, 1.65], "Ni": [1.99]}, "guest_Voronoi_volume_A3": 12.0, "largest_move_of_the_host_A": 0.37, "guest_Bader_charge_e": -1.68, "segregation_energy_eV": -1.97}}, {"form": "interstitial, on the plane", "such_places_per_nm2": 2.63, "r²SCAN": {"nearest_site_of_the_clean_cell_A": 1.4, "guest_to_neighbours_A": {"Si": [1.66, 1.66], "Ni": [1.9]}, "guest_Voronoi_volume_A3": 11.6, "largest_move_of_the_host_A": 0.46, "guest_Bader_charge_e": -1.67, "segregation_energy_eV": -1.24}}, {"form": "interstitial, on the plane", "such_places_per_nm2": 2.63, "r²SCAN": {"nearest_site_of_the_clean_cell_A": 1.59, "guest_to_neighbours_A": {"Si": [1.74, 1.74], "Ni": [2.1, 2.11, 2.57, 2.57]}, "guest_Voronoi_volume_A3": 10.5, "largest_move_of_the_host_A": 0.21, "guest_Bader_charge_e": -1.63, "segregation_energy_eV": -1.01}}, {"form": "interstitial, 1.0 Å from the plane", "such_places_per_nm2": 5.25, "r²SCAN": {"nearest_site_of_the_clean_cell_A": 1.31, "guest_to_neighbours_A": {"Si": [1.75, 1.77], "Ni": [1.93, 1.94]}, "guest_Voronoi_volume_A3": 9.6, "largest_move_of_the_host_A": 0.65, "guest_Bader_charge_e": -1.61, "segregation_energy_eV": -0.72}}, {"form": "interstitial, 1.0 Å from the plane", "such_places_per_nm2": 5.25, "r²SCAN": {"nearest_site_of_the_clean_cell_A": 1.3, "guest_to_neighbours_A": {"Si": [1.65], "Ni": [1.97, 2.0, 2.01]}, "guest_Voronoi_volume_A3": 10.0, "largest_move_of_the_host_A": 0.43, "guest_Bader_charge_e": -1.44, "segregation_energy_eV": -0.67}}, {"form": "interstitial, 1.2 Å from the plane", "such_places_per_nm2": 5.25, "r²SCAN": {"nearest_site_of_the_clean_cell_A": 1.55, "guest_to_neighbours_A": {"Si": [1.74, 1.77], "Ni": [1.97, 2.16, 2.34]}, "guest_Voronoi_volume_A3": 9.8, "largest_move_of_the_host_A": 0.43, "guest_Bader_charge_e": -1.6, "segregation_energy_eV": -0.46}}], "lowest_form": {"segregation_energy_eV": {"r²SCAN": -1.97, "PBEsol": -1.68, "RPBE": -1.77}, "agreement": "The methods agree on the sign. In r²SCAN, PBEsol and RPBE the boundary binds the guest. They span 0.29 eV, or 15% of the largest."}, "cohesion": {"method": "The cell is parted at the weakest cut that was found for the clean boundary (others may be as weak) by 13 Å of vacuum, with a dipole correction, and relaxed. The change in the work of separation is the guest's energy on the faces less that in its lowest form at the boundary (Rice and Wang's measure), so a positive one strengthens it and a negative one embrittles it. This is ideal brittle parting, with no plasticity, and it matters only as far as the guest gathers there. r²SCAN relaxed 3 of the potential's forms on the faces.", "lab_check": "Too few measurements could be compared to pass or fail our changes to cohesion in conducting compounds. r²SCAN had the right sign for 0 of 2 guests that mechanical tests find to strengthen NiAl's boundaries, or for 2 of 2 with the guest left where the cut finds it. No other compound was checked.", "with_the_guest_in_its_lowest_form_on_or_just_under_either_face": {"form": "added, 0.8 Å beyond the outermost plane of a face that ends in Ni and Si", "r²SCAN": {"guest_to_neighbours_A": {"Si": [1.68, 1.69]}, "largest_move_of_the_host_A": 0.12, "guest_Bader_charge_e": -1.66, "change_in_work_function_eV": 0.1, "segregation_energy_eV": -3.75}, "change_in_work_of_separation_eV_per_guest": {"r²SCAN": -1.78, "PBEsol": -1.99, "RPBE": -1.84}, "at_this_coverage": {"r²SCAN": {"J_m2": -0.25, "percent_of_the_clean_work": -8.1}}, "agreement": "The methods agree on the sign. In r²SCAN, PBEsol and RPBE it lowers the work of separation of the boundary. They span 0.21 eV, or 11% of the largest."}, "with_the_guest_left_where_that_cut_finds_it": {"form": "added, 0.7 Å beyond the outermost plane of a face that ends in Ni", "r²SCAN": {"guest_to_neighbours_A": {"Si": [1.61], "Ni": [1.88]}, "largest_move_of_the_host_A": 0.19, "guest_Bader_charge_e": -1.41, "change_in_work_function_eV": 0.24, "segregation_energy_eV": -3.13}, "change_in_work_of_separation_eV_per_guest": {"r²SCAN": -1.16, "PBEsol": -1.34, "RPBE": -1.3}, "at_this_coverage": {"r²SCAN": {"J_m2": -0.16, "percent_of_the_clean_work": -5.3}}, "agreement": "The methods agree on the sign. In r²SCAN, PBEsol and RPBE it lowers the work of this parting, which isn't the easiest. They span 0.18 eV, or 13% of the largest."}}, "structure": {"about": "The lowest form at the boundary, relaxed in r²SCAN, in Å, from the guest outwards. The boundary is normal to z.", "cell": [[10.385, 6.233, 0.0], [-7.94, 6.233, 0.0], [0.0, 0.0, 25.423]], "atoms": "O 0.00 0.00 0.00; Si 0.77 0.11 -1.45; Si 0.77 0.11 1.45; Ni -1.95 -0.39 0.00; Ni -0.83 1.06 2.69; Ni -0.83 1.06 -2.69; Si -1.60 -2.23 -1.37; Si -1.60 -2.23 1.37; Ni 1.33 2.28 1.73; Ni 1.33 2.28 -1.73; Ni 2.41 -1.51 -1.36; Ni 2.41 -1.52 1.36; Ni 0.09 -1.48 2.82; Ni 0.09 -1.48 -2.82; Si -0.91 2.97 1.36; Si -0.92 2.97 -1.37; Ni -2.61 2.25 0.00; Si 0.89 -3.17 -1.33; Si 0.89 -3.18 1.33; Si -3.07 0.72 1.69; Si -3.07 0.72 -1.69; Si 3.09 0.73 1.65; Si 3.09 0.73 -1.65; Ni -0.81 -3.95 0.00; Ni 3.45 2.30 0.00; Ni -3.80 -1.49 -1.32; Ni -3.80 -1.49 1.32; Si 2.38 -1.11 3.56; Si 2.38 -1.11 -3.56; Ni 4.43 -0.27 0.00; Si 0.89 1.87 3.95; Si 0.89 1.87 -3.95; Si -1.33 -0.50 4.30; Si -1.33 -0.50 -4.30; Ni 0.50 4.72 1.32; Ni 0.50 4.72 -1.32; Ni -2.02 -2.66 3.72; Ni -2.02 -2.66 -3.73; Si 2.72 4.07 1.32; Si 2.72 4.07 -1.32; Ni 0.95 -0.17 5.02; Ni 0.95 -0.17 -5.02; Si -1.62 2.83 3.95; Si -1.61 2.83 -3.95; Ni -3.02 1.06 4.02; Ni -3.02 1.06 -4.03; Ni 3.10 1.07 4.00; Ni 3.10 1.07 -4.01; Si 0.23 -3.46 -3.90; Si 0.23 -3.46 3.90; Si -3.74 -1.13 3.52; Si -3.74 -1.13 -3.53; Ni -3.01 -4.00 -1.60; Ni -3.01 -4.01 1.60; Si 4.61 -2.22 1.30; Si 4.61 -2.22 -1.30; Ni -4.82 2.25 1.56; Ni -4.82 2.25 -1.56; Si -5.51 0.07 -1.13; Si -5.51 0.07 1.13; Ni 2.29 3.62 3.73; Ni 2.29 3.62 -3.73; Si -1.27 -5.53 -1.66; Si -1.27 -5.53 1.66; Ni 5.25 1.04 2.51; Ni 5.25 1.04 -2.51; Ni 4.08 -2.62 3.66; Ni 4.08 -2.62 -3.66; Si 5.16 3.02 1.34; Si 5.16 3.02 -1.34; Ni 1.93 -2.68 5.26; Ni 1.93 -2.68 -5.26; Si 0.56 5.11 3.52; Si 0.56 5.11 -3.52; Ni 0.11 3.59 5.30; Ni 0.11 3.59 -5.30; Si 4.83 -0.47 4.26; Si 4.83 -0.47 -4.26; Si 4.53 2.81 3.90; Si 4.53 2.81 -3.90; Si 0.21 1.58 6.44; Si 0.21 1.58 -6.44; Ni -1.19 -5.19 -4.01; Ni -1.19 -5.19 4.01; Ni -1.17 -0.20 6.57; Ni -1.17 -0.20 -6.57; Si -1.91 -2.37 6.00; Si -1.91 -2.37 -6.00; Si -5.25 1.81 3.81; Si -5.25 1.81 -3.81; Ni -5.99 -1.45 2.76; Ni -6.00 -1.45 -2.76; Si -3.42 -4.43 3.85; Si -3.42 -4.43 -3.85; Si 6.71 0.03 -1.14; Si 6.71 0.03 1.13; Si 2.68 0.58 6.32; Si 2.68 0.58 -6.33; Ni -2.04 2.34 6.21; Ni -2.04 2.34 -6.21; Ni 6.23 -1.47 -2.77; Ni 6.23 -1.48 2.77; Si 0.53 -1.73 6.77; Si 0.53 -1.73 -6.77; Ni -5.14 -0.18 5.01; Ni -5.14 -0.18 -5.01; Si -3.43 0.57 6.34; Si -3.42 0.57 -6.34; Ni -4.16 -2.68 -5.27; Ni -4.16 -2.68 5.27; Ni -0.20 -3.90 -6.19; Ni -0.20 -3.90 6.19; Ni -6.99 1.06 -2.48; Ni -6.99 1.06 2.48; Si 2.38 3.89 6.00; Si 2.38 3.89 -6.00; Si 4.19 -2.37 5.96; Si 4.19 -2.37 -5.96; Ni 4.08 2.35 6.18; Ni 4.08 2.35 -6.19; Ni -7.81 -0.24 0.00; Ni 2.79 -1.42 7.47; Ni 2.79 -1.42 -7.47; Ni 4.93 -0.20 6.54; Ni 4.93 -0.20 -6.54; Si -1.31 4.51 6.79; Si -1.31 4.51 -6.79; Ni 1.95 2.32 7.74; Ni 1.95 2.32 -7.74; Ni -3.32 -1.42 7.49; Ni -3.32 -1.42 -7.49; Si -7.39 -0.46 4.26; Si -7.39 -0.46 -4.26; Si -1.59 -5.66 6.33; Si -1.59 -5.66 -6.33; Ni 7.08 -0.19 5.01; Ni 7.08 -0.19 -5.01; Ni -0.19 1.08 8.73; Ni -0.19 1.08 -8.73; Si -5.88 1.57 6.41; Si -5.88 1.57 -6.41; Si -5.57 -1.72 -6.77; Si -5.57 -1.72 6.77; Ni 0.96 4.82 7.49; Ni 0.96 4.82 -7.49; Ni -2.34 -3.92 7.74; Ni -2.33 -3.92 -7.74; Si -1.60 -0.66 8.84; Si -1.60 -0.66 -8.84; Si -1.91 2.61 8.48; Si -1.91 2.61 -8.48; Ni -4.17 2.32 7.73; Ni -4.17 2.32 -7.73; Si 6.33 1.56 6.41; Si 2.04 0.32 8.91; Si 2.04 0.32 -8.91; Si 6.33 1.56 -6.41; Ni 0.65 -1.46 -9.05; Ni 0.65 -1.46 9.05; Si -0.08 -3.62 8.47; Si -0.08 -3.62 -8.48; Si 0.53 3.25 9.22; Si 0.53 3.25 -9.22; Ni -7.28 -0.18 6.56; Ni -7.28 -0.18 -6.56; Si -4.07 0.33 8.91; Si -4.07 0.33 -8.91; Si 4.20 2.61 8.47; Si 4.20 2.61 -8.47; Si 4.50 -0.66 8.83; Si 4.50 -0.66 -8.83; Si 2.36 -2.98 9.21; Si 2.36 -2.98 -9.21; Ni -1.18 4.77 -9.06; Ni -1.18 4.77 9.06; Si -3.75 -2.99 9.22; Si -3.75 -2.99 -9.22; Ni -1.48 -2.63 9.96; Ni -1.48 -2.63 -9.96; Ni -2.33 1.09 10.24; Ni -2.33 1.09 -10.24; Ni 5.92 1.08 8.72; Ni 5.92 1.08 -8.72; Ni -5.46 -1.46 -9.05; Ni -5.46 -1.46 9.05; Ni -6.30 1.09 8.72; Ni -6.30 1.09 -8.72; Ni 3.77 1.09 10.23; Ni 2.80 3.60 9.96; Ni 2.80 3.60 -9.96; Ni 3.77 1.09 -10.23; Si -0.11 1.43 11.06; Si -0.11 1.43 -11.06; Ni 1.62 -0.11 11.16; Ni 1.62 -0.11 -11.16; Ni 4.63 -2.63 9.96; Ni 4.63 -2.63 -9.96; Ni -0.50 -5.14 10.23; Ni -0.50 -5.14 -10.24; Si 0.18 -1.91 11.41; Si 0.18 -1.91 -11.41; Si -2.26 -0.89 11.38; Si -2.26 -0.89 -11.38; Si -7.71 -0.65 8.84; Si -7.71 -0.65 -8.84; Ni 2.40 -2.60 11.41; Ni 2.40 -2.60 -11.41; Si 2.30 2.09 11.58; Si 2.30 2.09 -11.58; Ni 0.57 3.63 11.41; Ni 0.57 3.63 -11.41; Ni -4.49 -0.11 11.16; Ni -4.49 -0.11 -11.16; Si 3.84 -0.89 11.38; Si 3.84 -0.89 -11.38; Si 8.15 0.32 8.91; Si 8.15 0.32 -8.91; Ni -3.71 -2.60 11.41; Ni -3.71 -2.60 -11.41; Si -1.65 4.32 11.41; Si -1.65 4.32 -11.41; Si -3.81 2.09 11.58; Si -3.81 2.09 -11.58; Si -1.98 -4.15 11.58; Si -1.98 -4.15 -11.58; Si 6.00 1.43 11.06; Si 6.00 1.43 -11.06; Ni -0.57 -0.14 12.71; Si 2.01 5.34 11.38; Si 2.01 5.34 -11.38; Si -6.22 1.43 11.06; Si -6.22 1.43 -11.06; Si -5.92 -1.91 11.41; Si -5.92 -1.91 -11.41; Ni -1.51 2.39 12.71; Ni 0.32 -3.84 12.71; Ni 7.73 -0.11 11.16; Ni 7.73 -0.11 -11.16; Ni 4.60 2.39 12.71; Ni 5.53 -0.14 12.71; Ni -6.68 -0.14 12.71"}, "run_times": ["relaxations with the learned potential PET-MAD, which propose the guest's sites, 3 runs (96 to 240 atoms): 277 to 618 s each on 16 vCPUs (AMD EPYC, Intel Xeon).", "r²SCAN relaxation, 13 runs (96 to 97 atoms): 143 to 383 s each on 8 vCPUs (AMD EPYC).", "r²SCAN single point, with a search for lower electronic states, in the DFT code, 3 runs (96 to 97 atoms): 535 to 592 s each on 8 vCPUs (AMD EPYC).", "PBEsol stresses of the perfect crystal, for its lattice, in the DFT code (8 atoms): 54 s on 16 vCPUs (AMD EPYC).", "PBEsol single point, with a search for lower electronic states, in the DFT code, 2 runs (96 to 97 atoms): 298 to 319 s each on 8 vCPUs (AMD EPYC).", "RPBE stresses of the perfect crystal, for its lattice, in the DFT code (8 atoms): 49 s on 16 vCPUs (AMD EPYC).", "RPBE single point, with a search for lower electronic states, in the DFT code, 2 runs (96 to 97 atoms): 357 to 375 s each on 8 vCPUs (AMD EPYC).", "r²SCAN relaxation, 9 runs (240 to 241 atoms): 325 to 580 s each on 16 vCPUs (AMD EPYC, Intel Xeon).", "r²SCAN relaxation, 7 runs (240 to 241 atoms): 17 to 30 s each on one H200.", "r²SCAN single point, with a search for lower electronic states, in the DFT code (240 atoms): 1,233 s on 32 vCPUs (AMD EPYC).", "r²SCAN single point, with a search for lower electronic states, in the DFT code, 9 runs (240 to 241 atoms): 64 to 178 s each on one H200.", "PBEsol single point, with a search for lower electronic states, in the DFT code, 5 runs (240 to 241 atoms): 34 to 61 s each on one H200.", "RPBE single point, with a search for lower electronic states, in the DFT code, 5 runs (240 to 241 atoms): 37 to 73 s each on one H200."]}